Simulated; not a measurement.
{"conductor": "Ir (fcc)", "boundary": "Σ31 (7-32)[11-2] symmetric tilt boundary", "disorientation_deg": 52.2, "series": ["The resistance of grain boundaries in Ir (fcc): symmetric tilt about [11-2]", "The resistance of the Σ31 (7-32)[11-2] symmetric tilt boundary in cubic conductors"], "method": "Landauer transmission at zero bias between two semi-infinite perfect crystals, from plane-wave PAW DFT in our DFT code, in r²SCAN, PBEsol, LAK (the meta-GGA of Lebeda, Aschebrock and Kümmel) and PBEsol+SOC (with spin–orbit coupling), all on one structure. The junction's potential comes from a slab of 196 atoms, with about 15 Å or more of each crystal, k-points that span 38 Å or more, a Gaussian smearing of 0.1 eV and no search for lower electronic states. In r²SCAN, PBEsol and LAK the program then solved that slab again with Fermi–Dirac occupations at 300 K, on k-points that it chose for an error of 1% in the resistance (74 inequivalent ones in r²SCAN, where the table of runs counts the first run's). Each crystal's potential comes from a bulk run of its own. The plane waves fade out smoothly around 570 eV in r²SCAN, 330 eV in PBEsol, 570 eV in LAK and 330 eV in PBEsol+SOC. The conductance per area, G, is averaged over the electrons' energies at 300 K, with the atoms at rest, and is summed over 255 inequivalent k-points in r²SCAN, which the program refined. With G₁ and G₂ the perfect crystals' ballistic conductances, the specific resistance is 1/G − (1/G₁ + 1/G₂)/2, a formula that takes the arriving electrons' directions to be randomised. 1 fΩ m² is 10⁻¹⁵ Ω m². In PBEsol+SOC we left out the program's second self-consistent run, at 300 K and on refined k-points.", "structure_found_by": "The clean boundary is flat, ordered and at 0 K. 695 trials on interatomic potentials, ranked by the learned potential PET-MAD, proposed its forms. r²SCAN relaxed the best in a periodic bicrystal, whose boundaries are about 12 Å apart, and this is the lowest that ended soundly, or the simplest that ties with it. It was then set between two perfect crystals at r²SCAN's lattice, which were held at the offset of that bicrystal's grains, and r²SCAN relaxed the 18 Å between them again, in a slab with about 7 Å or more of each.", "tests": "On 15 ordered grain boundaries in 11 conductors, 25 Å of each crystal in the slab changed the resistance by at most 0.5%. Relaxing a region about 10 Å thicker around each of those boundaries changed its resistance by at most 2%. As a second code, SIESTA with TBtrans repeated 200 of our smaller ordered boundaries in PBEsol, on the same structures and by the same formula. Of those, 95 had a guest, and 183 were drawn at random. It gave no result on 2 more. Our DFT code's whole resistance differed from SIESTA's by a median 1.3%, and by at most 20%.", "lab_check": "This method missed its lab check. As a share of what measured polycrystals show for each boundary crossed, which is itself uncertain by up to twofold, the median resistance of clean coincidence boundaries was about 90% in Al, 20% in Cu and 20% in Ni. Against less certain measurements it was about 50% in Au and 80% in Mo. Aluminium's coherent twin resisted 9 times as much as in its one measurement, in each of two programs. Earlier studies by this method missed too, as real boundaries in bulk metals resisted more than the calculated ones.", "doubts": ["Some of these results are doubtful; see the notes after them."], "results": {"r²SCAN": {"specific_resistance_fOhm_m2": 0.501, "conductance_per_fOhm_m2": 1.007, "perfect_crystal's_ballistic_conductance_per_fOhm_m2": 2.03, "percent_of_channels_reflected": 50.4, "program's_estimate_of_the_k_sum's_error_in_the_conductance_percent": 0.8}, "PBEsol": {"specific_resistance_fOhm_m2": 0.491, "conductance_per_fOhm_m2": 1.021, "perfect_crystal's_ballistic_conductance_per_fOhm_m2": 2.05, "percent_of_channels_reflected": 50.1, "program's_estimate_of_the_k_sum's_error_in_the_conductance_percent": 0.8}, "LAK": {"specific_resistance_fOhm_m2": 0.525, "conductance_per_fOhm_m2": 0.9755, "perfect_crystal's_ballistic_conductance_per_fOhm_m2": 2.0, "percent_of_channels_reflected": 51.2, "program's_estimate_of_the_k_sum's_error_in_the_conductance_percent": 0.8}, "PBEsol+SOC": {"specific_resistance_fOhm_m2": 0.539, "conductance_per_fOhm_m2": 0.9477, "perfect_crystal's_ballistic_conductance_per_fOhm_m2": 1.94, "percent_of_channels_reflected": 51.1, "program's_estimate_of_the_k_sum's_error_in_the_conductance_percent": 0.8}}, "range_across_methods_as_percent_of_their_mean": 9.4, "resistivity_that_one_such_boundary_across_a_line_every_10_nm_would_add_uOhm_cm": {"r²SCAN": 5.01, "PBEsol": 4.91, "LAK": 5.25, "PBEsol+SOC": 5.39}, "copper_calculated_likewise": {"boundary": "Σ31 (7-32)[11-2] symmetric tilt boundary", "specific_resistance_fOhm_m2": {"r²SCAN": 0.0937, "PBEsol": 0.0933, "LAK": 0.0968}, "this_boundary's_over_that": {"r²SCAN": 5.3, "PBEsol": 5.3, "LAK": 5.4}}, "the_boundary": {"about": "In r²SCAN, for the clean boundary in the periodic bicrystal. A bond joins atoms within 3.28 Å. An atom is disturbed if its neighbours lie, as a root mean square, over a tenth of the shortest bond from their places in either grain.", "lattice_constants_A": [3.845, 3.845, 3.845], "energy_J_m2": 1.706, "excess_volume_A3_per_A2": 0.26, "repeat's_area_A2": 58.2, "the_boundary's_plane_is": "a mirror", "disturbed_atoms_per_nm2": 34.4, "net_bonds_missing_per_nm2": 15.5, "shortest_distances_A": {"bicrystal": {"Ir–Ir": 2.44}, "bulk": {"Ir–Ir": 2.72}}}, "its_electrons": {"method": "r²SCAN", "percent_reflected_at_0.15_eV_below_the_Fermi_level_at_it_and_0.15_eV_above": [51, 50, 49], "least_and_most_Bader_charge_e": {"between_the_crystals": {"Ir": [-0.07, 0.03]}, "in_the_lower_crystal": {"Ir": 0.0}}}, "structure": {"repeat_in_the_plane_A": [[4.7091, 0.0, 0.0], [-1.5697, 12.3599, 0.0]], "lower_crystal": {"fills_the_heights_below_A": 3.06, "vectors_A": [[-4.7091, 0.0, 0.0], [1.5697, -12.3599, 0.0], [0.7849, -2.5916, 0.2442]], "atoms_A": [["Ir", 0.0, 0.0, 6.112]]}, "atoms_between_A": [["Ir", 3.144, 6.382, 3.176], ["Ir", 3.928, 3.78, 3.437], ["Ir", 0.0, 1.195, 3.678], ["Ir", -0.787, 10.976, 3.909], ["Ir", 0.0, 8.375, 4.165], ["Ir", 0.79, 5.768, 4.403], ["Ir", 1.575, 3.174, 4.645], ["Ir", 2.345, 0.606, 4.918], ["Ir", 1.558, 10.389, 5.133], ["Ir", 2.355, 7.789, 5.36], ["Ir", 3.147, 5.168, 5.621], ["Ir", 3.933, 2.567, 5.884], ["Ir", -0.004, -0.001, 6.132], ["Ir", -0.794, 9.799, 6.339], ["Ir", -0.001, 7.19, 6.564], ["Ir", 0.809, 4.562, 6.833], ["Ir", 1.566, 1.98, 7.143], ["Ir", 0.771, 11.777, 7.372], ["Ir", 1.556, 9.197, 7.551], ["Ir", 2.356, 6.573, 7.766], ["Ir", 3.171, 3.948, 8.051], ["Ir", 3.917, 1.387, 8.377], ["Ir", 3.122, 11.193, 8.58], ["Ir", -0.814, 8.601, 8.713], ["Ir", 0.027, 5.956, 8.946], ["Ir", 0.799, 3.391, 9.335], ["Ir", 1.535, 0.808, 9.73], ["Ir", 0.75, 10.57, 9.843], ["Ir", 1.548, 7.993, 9.933], ["Ir", 2.385, 5.369, 10.13], ["Ir", 3.207, 2.822, 10.52], ["Ir", 3.857, 0.151, 10.811], ["Ir", 3.106, 9.927, 10.923], ["Ir", -0.795, 7.348, 10.98], ["Ir", 1.588, 4.019, 12.224], ["Ir", 1.46, 6.679, 12.224], ["Ir", 0.737, 9.28, 12.224], ["Ir", -0.091, 11.879, 12.224], ["Ir", 0.376, 1.901, 12.224], ["Ir", 3.968, 4.924, 12.224], ["Ir", -0.795, 7.348, 13.468], ["Ir", 3.106, 9.927, 13.524], ["Ir", 3.857, 0.151, 13.636], ["Ir", 3.207, 2.822, 13.928], ["Ir", 2.385, 5.369, 14.317], ["Ir", 1.548, 7.993, 14.514], ["Ir", 0.75, 10.57, 14.605], ["Ir", 1.535, 0.808, 14.717], ["Ir", 0.799, 3.391, 15.113], ["Ir", 0.027, 5.956, 15.501], ["Ir", -0.814, 8.601, 15.735], ["Ir", 3.122, 11.193, 15.867], ["Ir", 3.917, 1.387, 16.07], ["Ir", 3.171, 3.948, 16.396], ["Ir", 2.356, 6.573, 16.681], ["Ir", 1.556, 9.197, 16.896], ["Ir", 0.771, 11.777, 17.075], ["Ir", 1.566, 1.98, 17.304], ["Ir", 0.809, 4.562, 17.615], ["Ir", -0.001, 7.19, 17.883], ["Ir", -0.794, 9.799, 18.108], ["Ir", -0.004, -0.001, 18.316], ["Ir", 3.933, 2.567, 18.563], ["Ir", 3.147, 5.168, 18.826], ["Ir", 2.355, 7.789, 19.087], ["Ir", 1.558, 10.389, 19.314], ["Ir", 2.345, 0.606, 19.53], ["Ir", 1.575, 3.174, 19.803], ["Ir", 0.79, 5.768, 20.044], ["Ir", 0.0, 8.375, 20.282], ["Ir", -0.787, 10.976, 20.538], ["Ir", 0.0, 1.195, 20.769], ["Ir", 3.928, 3.78, 21.01], ["Ir", 3.144, 6.382, 21.272]], "upper_crystal": {"fills_the_heights_above_A": 21.387, "vectors_A": [[4.7091, 0.0, 0.0], [-1.5697, 12.3599, 0.0], [-0.7849, 2.5916, 0.2442]], "atoms_A": [["Ir", 0.0, 0.0, 18.336]]}}, "notes_on_the_results": {"doubts": ["In the transmission's longer slab r²SCAN leaves a force of 0.11 eV/Å on a relaxed atom."]}, "run_times": ["r²SCAN relaxation between two leads, in our DFT code (132 atoms): 22 s on one H200.", "r²SCAN transmission in our DFT code (196 atoms): 1,025 s on one H200.", "PBEsol transmission in our DFT code (196 atoms): 417 s on one H200.", "LAK transmission in our DFT code (196 atoms): 1,003 s on one H200.", "transmission in our DFT code, with no result as it passed its time limit: 7,204 s on one H200.", "PBEsol+SOC transmission in our DFT code, in which at least one calculation stopped for want of memory: 569 s on 32 vCPUs (Intel Xeon).", "PBEsol+SOC transmission in our DFT code (196 atoms): 901 s on one H200."]}